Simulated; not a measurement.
{"formula": "CaPdAs", "space_group": "Pnma", "property": "plasma frequency and Fermi velocity", "method": {"name": "r²SCAN", "program": "The DFT code and BoltzTraP2 26.3.1", "known_error": "In our tests on 28 metals, its plasma frequencies missed the measured ones by 13% in the median and were mostly too high, most of all in the magnets Fe and FeSn, at 1.7 and 2.6 times the measured."}, "notes": ["BoltzTraP2 interpolated the bands from 1001 irreducible k-points. The sums over the Fermi surface are at 300 K, without spin–orbit coupling. The plasma frequency is Drude's, unscreened. All electrons are taken to have one mean free path λ, which isn't calculated. Correlations that make electrons heavier are left out.", "The remaining notes are on the crystal's structure and ground state.", "A crystal with this formula and space group has been made, but this one began from another, predicted structure, and needn't have the same arrangement of atoms."], "values": {"plasma_frequency_eV": 3.71, "rms_fermi_velocity_1e5_m_per_s": 4.72, "resistivity_times_mean_free_path_1e-16_ohm_m2": 17.5, "lowest_plasma_frequency_eV": 2.75, "highest_plasma_frequency_eV": 4.73, "resistivity_times_mean_free_path_along_best_axis_1e-16_ohm_m2": 10.4, "resistivity_times_mean_free_path_along_worst_axis_1e-16_ohm_m2": 30.8}, "structure": {"cell": {"a": 7.133, "b": 4.348, "c": 7.617}, "sites": [["Ca", "4c", 0.0037, 0.25, 0.1996], ["Pd", "4c", 0.1782, 0.25, 0.5765], ["As", "4c", 0.2941, 0.25, 0.9019]], "relaxed_in": "r²SCAN", "starting_structure": "a calculated one from the Alexandria database"}, "ground_state": {"method": "r²SCAN", "program": "dft", "energy_above_hull_meV_per_atom": 13, "magnetic_order": "none"}, "notes_on_the_results": {"notes": ["The plasma frequency is 4.73 eV along b, 3.37 along c and 2.75 along a, with a root mean square of 3.71. On their own k-mesh, these sums have 0.46 states per eV and atom at the Fermi level.", "The resistivity times λ is 10.4 × 10⁻¹⁶ Ω m² along b, 23.6 along c and 30.8 along a, with a harmonic mean of 17.5.", "The remaining notes are on the crystal's structure and ground state.", "The crystal lies 13 meV per atom above another structure of this formula, one built by analogy with a form of BaPdAs, in space group P-6m2."]}, "run_times": {"this_property": ["r²SCAN single point with band energies, 7 runs (12 atoms, 180 k-points): from 15 s (bands at 69 k-points) to 55 s (bands at 1,001 k-points) on 16 vCPUs (Intel Xeon), summing to 3.6 min.", "BoltzTraP2, band interpolation and Boltzmann transport, 4 runs (12 atoms, 6 bands): from 2 s (69 irreducible k-points) to 6 s (1,001 irreducible k-points) on 4 vCPUs (AMD EPYC), summing to 13 s.", "Together these used 59 vCPU-minutes."]}}